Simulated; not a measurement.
{"formula": "Eu5(BO3)3F", "space_group": "Pnma", "property": "magnetic ground state among collinear orders", "method": {"name": "r²SCAN", "program": "dft", "known_error": "On compounds whose moments are Eu's in our tests, it told rightly whether a magnet has a net moment or is an antiferromagnet in 40 of 65, gave a net moment to 25 of the 51 antiferromagnets, and gave moments to all 6 that have no magnetic order. Its competing phases and elements may have used any of our builds. Put on one zero, their energies agreed within 0.13 meV per atom in nine of ten, but about one magnetic run in fifty ended in another state."}, "notes": ["The moments are spins alone, and a site's is that within a sphere whose radius is about 0.4 of its atom's shortest bond.", "A label such as Eu1 counts that element's sites, in the structure's order.", "r²SCAN can make the volume of a compound of divalent Eu 5% too small.", "r²SCAN puts europium's filled 4f states too high, so the real gap may be much wider than r²SCAN's."], "caution": "Some of these results are doubtful; see the notes after them.", "structure": {"cell": {"a": 7.169, "b": 14.008, "c": 9.789}, "sites": [["Eu", "4c", 0.2153, 0.25, 0.0203], ["Eu", "8d", 0.028, 0.6125, 0.2537], ["Eu", "8d", 0.2526, 0.12, 0.3734], ["B", "4c", 0.2198, 0.25, 0.6113], ["B", "8d", 0.1996, 0.0387, 0.0605], ["O", "4c", 0.0566, 0.25, 0.5381], ["O", "4c", 0.2176, 0.25, 0.7532], ["O", "4c", 0.3881, 0.25, 0.5445], ["O", "8d", 0.094, 0.0919, 0.1509], ["O", "8d", 0.22, 0.0456, 0.6034], ["O", "8d", 0.2208, 0.0677, 0.9261], ["F", "4c", 0.3783, 0.25, 0.2358]], "relaxed_in": "r²SCAN", "starting_structure": "a calculated one from the Materials Project"}, "values": {"magnetic_order": "ferromagnetic", "kind_of_order_is_decided_in_this_method": true, "net_moment_μB_per_formula_unit": 35.0, "magnetisation_T": 1.66, "site_moments_μB": {"Eu1": 6.71, "Eu2": 6.72, "Eu3": 6.71}, "list_of_orders": [{"order": "parallel spins", "energy_meV_per_magnetic_atom": 0}, {"order": "spins opposed in none of the Eu3–Eu3 pairs at 3.64 Å, all of the Eu1–Eu2 pairs at 3.73 Å, none of the Eu1–Eu3 pairs at 3.92 Å, none of the Eu2–Eu2 pairs at 5.26 Å, all of the Eu1–Eu3 pairs at 5.38 Å, all of the Eu2–Eu3 pairs at 5.51 Å and none of the Eu1–Eu1 pairs at 5.75 Å", "energy_meV_per_magnetic_atom": 2.9}, {"order": "spins opposed in none of the Eu3–Eu3 pairs at 3.64 Å, none of the Eu1–Eu2 pairs at 3.73 Å, all of the Eu1–Eu3 pairs at 3.92 Å, none of the Eu2–Eu2 pairs at 5.26 Å, none of the Eu1–Eu3 pairs at 5.38 Å, all of the Eu2–Eu3 pairs at 5.51 Å and none of the Eu1–Eu1 pairs at 5.75 Å", "energy_meV_per_magnetic_atom": 3.4}, {"order": "spins opposed in all of the Eu3–Eu3 pairs at 3.64 Å, half of the Eu1–Eu2 pairs at 3.73 Å, half of the Eu1–Eu3 pairs at 3.92 Å, all of the Eu2–Eu2 pairs at 5.26 Å, all of the Eu1–Eu3 pairs at 5.38 Å, all of the Eu2–Eu3 pairs at 5.51 Å and none of the Eu1–Eu1 pairs at 5.75 Å", "energy_meV_per_magnetic_atom": 5.3}]}, "ground_state": {"method": "r²SCAN", "program": "dft", "energy_above_hull_meV_per_atom": 16}, "notes_on_the_results": {"notes": ["By their coarse meshes of k-points, the list's energies can be several meV off.", "Going by its formulas, the lowest mixture of competing phases holds more trivalent Eu than the crystal does. r²SCAN binds that ion too weakly, and so puts the crystal too low against that mixture.", "The pairs that O bridges at over 140° are Eu–O–Eu at 5.26 to 5.73 Å (162 to 178°).", "This is the lowest state found from 88 collinear starts. The list's distances and energies, per Eu, are from rougher runs with fewer k-points, on the structure relaxed from parallel spins. With the full k-points, and relaxed only where that promised a gain, the best other state lies 2.9 meV per Eu higher. The list leaves out further states, from +3.5 up."]}}